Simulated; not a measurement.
{"formula": "Ba2Pd6SnB", "space_group": "R-3m", "property": "relaxed structure and formation energy", "method": {"name": "r²SCAN", "program": "dft", "known_error": "On alloys and other crystals with few anions or none in our tests, it missed measured formation enthalpies by 0.05 eV per atom and volumes by 1.5% on average. Its competing phases and elements may have used any of our builds. Put on one zero, their energies agreed within 0.13 meV per atom in nine of ten, but about one magnetic run in fifty ended in another state."}, "notes": ["A learned potential took the relaxation's first steps, and DFT finished it. No distortion of lower symmetry was looked for, except any that an order of spins or orbitals brings, so the crystal may be unstable against one.", "The values with spin–orbit coupling rest on a further run, with no atom moved. All the others leave it out.", "The hull is built from a list of measured and predicted phases of these elements, in the same method. Most of those were relaxed by a learned potential and then loosely by DFT, which in a few left the potential's cell as it was.", "In our tests the cohesive energies of 22 transition metals missed by 0.4 eV per atom on average, and a compound carries its elements' errors in proportion.", "The states at the Fermi level are averaged over about 0.1 eV.", "Our list of phases has no other structure of this formula, so none was compared.", "r²SCAN puts grey tin, the reference for Sn, about 0.1 eV per atom too far below white tin, the metal (against the real difference in Mehl et al., arXiv:2010.07168). So a metal's formation energy can be about 0.1 eV too high for each Sn atom, as our fit to measured intermetallics also finds, with a wide scatter. That changes its energy above the hull only where elemental Sn is a competing phase."], "structure": {"cell": {"a": 6.068, "c": 19.337}, "sites": [["Ba", "6c", 0, 0, 0.2758], ["Pd", "18h", 0.1577, 0.8423, 0.1116], ["Sn", "3a", 0, 0, 0], ["B", "3b", 0, 0, 0.5]], "relaxed_in": "r²SCAN", "before_relaxation": {"source": "a calculated one from the Alexandria database", "space_group": "R-3m", "cell": {"a": 6.114, "c": 19.556}, "sites": [["Ba", "6c", 0, 0, 0.2772], ["Pd", "18h", 0.1583, 0.8417, 0.1114], ["Sn", "3a", 0, 0, 0], ["B", "3b", 0, 0, 0.5]]}}, "values": {"formation_energy_eV_per_atom": -0.579, "energy_above_hull_meV_per_atom": 38, "cohesive_energy_eV_per_atom": 4.39, "band_gap_eV": 0.0, "states_at_fermi_level_per_eV_per_atom": 0.56, "unenhanced_sommerfeld_coefficient_mJ_per_K2_per_mol_of_atoms": 1.32, "density_g_per_cm3": 8.42, "volume_Å3_per_atom": 20.56, "magnetic_order": "none", "formation_energy_with_spin_orbit_eV_per_atom": -0.576, "band_gap_with_spin_orbit_eV": 0.0, "states_at_fermi_level_with_spin_orbit_per_eV_per_atom": 0.55, "dimensions_of_bonding": 3, "is_polar": false, "nearest_neighbours_Å": {"Pd–B": 2.13, "Pd–Sn": 2.72, "Ba–Pd": 3.21}, "neighbours": {"Ba": "12 Pd (6 at 3.21, 3 at 3.58 and 3 at 3.76 Å), 3 Sn at 3.68 Å, 3 B at 4.09 Å and 3 Ba at 4.15 Å [1 more B at 4.34 Å]", "Pd": "1 B at 2.13 Å, 1 Sn at 2.72 Å, 6 Pd (2 at 2.82, 2 at 2.87 and 2 at 3.20 Å) and 4 Ba (2 at 3.21, 1 at 3.58 and 1 at 3.76 Å)", "Sn": "6 Pd at 2.72 Å and 6 Ba at 3.68 Å [icosahedron]", "B": "6 Pd at 2.13 Å [BPd₆ octahedron, angles 83 to 97°]"}, "lowest_mixture_of_other_formulas": [{"formula": "BaPd4B", "space_group": "Pnma", "share_of_atoms": 0.6, "formation_energy_eV_per_atom": -0.524, "structure_is_from": "the Materials Project"}, {"formula": "BaPd2Sn", "space_group": "Pmmn", "share_of_atoms": 0.4, "formation_energy_eV_per_atom": -0.755, "structure_is_from": "Alexandria"}], "energy_above_that_mixture_meV_per_atom": 38}, "notes_on_the_results": {"notes": ["The formation energy is relative to bcc Ba, fcc Pd (ferromagnetic in r²SCAN, unlike the real metal; the moments lower that metal by about 10 meV per Pd atom), grey Sn and α-rhombohedral B.", "No lower state came from starting with parallel spins."]}, "run_times": {"relaxation_and_ground_state": ["The learned potential PET-MAD, first guess at the structure, which DFT may not use (10 atoms): 16 s on 4 vCPUs (AMD EPYC).", "r²SCAN single point, 5 runs (10 atoms): from 10 s (4×4×4 k-mesh, spin-polarised) to 20 s (196 k-points, spin-polarised, light settings) on 4 vCPUs (AMD EPYC), summing to 65 s.", "r²SCAN relaxation (10 atoms, 200 k-points, 5 steps): 10 s on 16 vCPUs (AMD EPYC).", "r²SCAN single point with band energies (10 atoms, 245 k-points, bands at 162 k-points): 14 s on 16 vCPUs (AMD EPYC).", "r²SCAN single point with density of states (10 atoms, 108 k-points, 864-point k-mesh for the density of states): 14 s on 4 vCPUs (AMD EPYC).", "r²SCAN+SOC single point with density of states (10 atoms, 108 k-points, 864-point k-mesh for the density of states): 26 s on 16 vCPUs (AMD EPYC).", "Together these used 20 vCPU-minutes."]}}